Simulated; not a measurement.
{"formula": "AgPdF3", "space_group": "P2_1/m", "property": "lattice thermal conductivity", "of": {"temperature_K": 300}, "method": {"name": "the phonons' Boltzmann equation with three-phonon, four-phonon and isotope scattering, and wave-like tunnelling between branches, on forces from r²SCAN", "program": "The DFT code, phono3py 4.13 and FourPhonon 1.3, with our own scripts for the force constants", "known_error": "In our test of r²SCAN near 300 K on 7 crystals with such strongly damped phonons, it was typically a factor of 1.4 from the measured value, and mostly too low."}, "notes": ["The crystal is taken as perfectly ordered, and any mixing of its elements on one kind of site, as in a solid solution, would usually lower the conductivity, and greatly if their masses differ widely.", "The conductivity is a mean over directions, for the perfect lattice as it is at 0 K, whether or not that survives to this temperature.", "The force constants were fitted to the forces in 142 randomly displaced supercells, with Born charges found by perturbation theory with r²SCAN.", "The strongest bonds set the cubic forces' share, which says little of a loosely held atom.", "The carriers' medians are weighted by the heat that each mode carries, and that of the free path needn't be the product of the other two. These medians follow whichever modes still carry the heat, so more scattering can raise them.", "The carriers' speed along a direction is only its part that way, and the figures that name no direction are of the mean.", "Branches are counted from the lowest at each wavevector.", "The phonons' mesh has 1,001 wavevectors, and a listed mode's share of the heat is that of all its equivalent wavevectors together. The modes nearest Γ also stand for the longer waves that the mesh misses, so their shares, and those of the lowest frequencies, depend on the mesh. The four-phonon rates are sampled at random, so the lifetime and share of a mode that is scattered mostly that way can be far off.", "Tunnelling between branches is in the conductivity, and is left out of the shares of the heat and of the medians.", "An element's sites are numbered in the order in which the structure lists them.", "Wavevectors q are in the reciprocal axes of the conventional cell.", "The remaining notes are on the crystal's structure and ground state.", "r²SCAN puts Cu's and Ag's filled d levels too high, so such a compound's gap is typically 1 to 2 eV too narrow, and can close."], "caution": "Some of these results are doubtful; see the notes after them.", "structure": {"cell": {"a": 4.33, "b": 6.733, "c": 4.87, "beta": 96.83}, "sites": [["Ag", "2e", 0.3366, 0.25, 0.413], ["Pd", "2a", 0, 0, 0], ["F", "2e", 0.8316, 0.25, 0.8203], ["F", "4f", 0.2878, 0.5182, 0.7202]], "relaxed_in": "r²SCAN", "starting_structure": "a calculated one from the Alexandria database"}, "values": {"conductivity_W_per_m_K": 1.7, "conductivity_by_axis_W_per_m_K": {"a": 1.1, "b": 2.5, "c": 1.5}, "principal_conductivities_W_per_m_K": [0.56, 1.9, 2.5], "isotopically_pure_conductivity_W_per_m_K": 1.7, "conductivity_in_100_nm_grains_W_per_m_K": 1.5, "conductivity_by_axis_within_one_100_nm_grain_W_per_m_K": {"a": 1.0, "b": 2.4, "c": 1.3}, "frequency_below_which_heat_is_carried_in_100_nm_grains_cm-1": {"50%": 57, "90%": 383}, "percent_of_heat_by_the_lowest_three_branches_in_100_nm_grains": 52, "lattice_thermal_diffusivity_mm2_per_s": 0.65, "isochoric_heat_capacity_MJ_per_m3_K": 2.57, "heat_carriers": {"median_free_path_nm": 3.1, "median_speed_km_per_s": 1.8, "median_lifetime_ps": 2.0, "percent_of_heat_capacity_that_carries_half_the_heat": 5.0}, "heat_carriers_along_the_best_direction": {"median_speed_km_per_s": 1.7, "median_lifetime_ps": 1.4, "percent_of_heat_capacity_that_carries_half_the_heat": 4.8}, "heat_carriers_along_the_worst_direction": {"median_speed_km_per_s": 1.0, "median_lifetime_ps": 3.3, "percent_of_heat_capacity_that_carries_half_the_heat": 0.69}, "frequency_below_which_heat_is_carried_cm-1": {"50%": 51, "90%": 363}, "percent_of_heat_by_frequency_cm-1": {"0 to 50": 49, "50 to 100": 21, "100 to 150": 7, "150 to 200": 5, "200 to 250": 1, "250 to 300": 1, "300 to 350": 1, "350 to 400": 5, "400 to 450": 3, "450 to 500": 2, "over 500": 3}, "percent_of_heat_by_branch": {"1": 21, "2": 17, "3": 19, "4": 4, "5": 3, "6": 3, "7 to 30": 34}, "modes_that_carry_the_most_heat": [{"branch": 3, "at": "q = (1/13, 0, 0)", "equivalent_wavevectors": 2, "frequency_cm-1": 15, "speed_km_per_s": 3.2, "lifetime_ps": 33, "percent_of_heat": 2.4}, {"branch": 3, "at": "q = (0, 0, 1/11)", "equivalent_wavevectors": 2, "frequency_cm-1": 21, "speed_km_per_s": 3.6, "lifetime_ps": 21, "percent_of_heat": 2.2}, {"branch": 3, "at": "q = (0, 1/7, 0)", "equivalent_wavevectors": 2, "frequency_cm-1": 25, "speed_km_per_s": 3.5, "lifetime_ps": 15, "percent_of_heat": 1.7}, {"branch": 3, "at": "q = (0, 1/7, 1/11)", "equivalent_wavevectors": 4, "frequency_cm-1": 35, "speed_km_per_s": 3.6, "lifetime_ps": 5.9, "percent_of_heat": 1.1}, {"branch": 3, "at": "q = (1/13, 1/7, 0)", "equivalent_wavevectors": 4, "frequency_cm-1": 31, "speed_km_per_s": 3.2, "lifetime_ps": 7.2, "percent_of_heat": 1.1}, {"branch": 1, "at": "q = (1/13, 0, −1/11)", "equivalent_wavevectors": 2, "frequency_cm-1": 2, "speed_km_per_s": 2.3, "lifetime_ps": 23, "percent_of_heat": 0.9}, {"branch": 3, "at": "q = (1/13, 0, −1/11)", "equivalent_wavevectors": 2, "frequency_cm-1": 31, "speed_km_per_s": 3.5, "lifetime_ps": 8.9, "percent_of_heat": 0.8}, {"branch": 3, "at": "q = (1/13, 1/7, −1/11)", "equivalent_wavevectors": 4, "frequency_cm-1": 40, "speed_km_per_s": 3.3, "lifetime_ps": 4.7, "percent_of_heat": 0.7}], "heat_capacity_weighted_anharmonic_linewidth_percent_of_frequency": 6.2, "cubic_forces_at_classical_thermal_displacements_percent_of_harmonic": 22, "four_phonon_percent_of_heat_carrying_phonons_scattering": 20, "tunnelling_percent_of_conductivity": 17}, "ground_state": {"method": "r²SCAN", "program": "dft", "energy_above_hull_meV_per_atom": 7, "magnetic_order": "none"}, "notes_on_the_results": {"notes": ["The direction of the lowest principal value lies 33° from the normal to b and c.", "The conductivity would be 26% higher without four-phonon scattering, and 3% lower in the relaxation-time approximation.", "Our own correction for the longest sound waves, which phono3py's mesh samples poorly, gives 6% of the conductivity.", "The grains' walls are taken to scatter every phonon. The conductivity in grains includes 0.29 W/(m K) of tunnelling, which was calculated again with the walls' scattering added to the modes' widths. The values by axis within one grain include tunnelling.", "Tunnelling isn't calculated again for the mean values without four-phonon scattering and with one isotope of each element, but is held at 0.29 W/(m K).", "By the fitted force constants, the lowest optical mode at Γ is 47 cm⁻¹, with 80% of its kinetic energy on Ag and 20% on F (11% on F2); and the lowest mode of the waves that double the cell, at q = (1/2, 0, 1/2), is 29 cm⁻¹, with 43% of its kinetic energy on Ag, 38% on Pd and 19% on F (13% on F2). Under 40 cm⁻¹ the fit can be off by tens of cm⁻¹, and can hide a weak instability. A mode can be low because its atoms are heavy, so these shares needn't show which atom is held most loosely.", "At 300 K its phonons are strongly damped. Heat then also shifts their frequencies, which is left out, and can change the value by a third or more.", "A separate calculation of its harmonic spectrum, by frozen waves, found no imaginary mode at its own wavevectors."]}, "run_times": {"this_property": ["Drawing of randomly displaced supercells: 2 s on 4 vCPUs (AMD EPYC).", "r²SCAN single point, 80 runs: from 6 s (50 atoms, 2×2×2 k-mesh) to 24 s (50 atoms, 3×3×3 k-mesh) on 16 vCPUs (AMD EPYC), summing to 15 min.", "r²SCAN single point, 66 runs: from 14 s (30 atoms, 18 k-points) to 36 s (40 atoms, 12 k-points) on 4 vCPUs (AMD EPYC), summing to 26 min.", "r²SCAN DFPT permittivity and Born charges with their ground state (10 atoms, 252 k-points, further k-points of its own for the field's response): 67 s on 16 vCPUs (AMD EPYC).", "phono3py and FourPhonon, phonon Boltzmann transport with three-phonon scattering and randomly sampled four-phonon processes, after a fit of force constants to given forces (10 atoms, 1,001 three-phonon q-points): 5.2 min on 16 vCPUs (Intel Xeon).", "Together these used 7.5 vCPU-hours."]}}